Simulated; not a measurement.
{"formula": "Li3NiCo2O6", "space_group": "C2/m", "property": "orbital make-up of the electronic states", "method": {"name": "r²SCAN+U (U = 2.4 eV on Ni and 2.3 eV on Co), with Löwdin's projections of the states", "program": "our DFT code", "known_error": "In our tests on eleven compounds of Cr to Ni, VASP's U, which acts on other orbitals than our DFT code's, gave the d states 1 to 9 points more of the valence edge, in one made the lowest empty state another band's, and moved the d states' centre up by up to 0.4 eV and the anion's p down by up to 0.6 in the five where those were compared, while another choice of orbitals often changes a share by 10 to 60% of itself."}, "notes": ["Our DFT code projects the states on free atoms' orbitals, made orthogonal by Löwdin's method, and our own script averages over energy, so counts and shares are approximate.", "A shell's centre is the mean energy of the middle 80% of its filled states, over all its element's atoms, and its marks are the means around their 10% and 90% points. Its count includes its share of the bonds, so a formally empty shell has one too.", "What a shell has below the lowest energy that is counted, as in the 2s bands of N, O and F, is left out, so its count can be short.", "Energies are from the valence-band top, and states are counted down to −12 eV. A shell may have gaps between its marks, so its centre is a mean and needn't be a level. Weight in a distant band can pull a mark far out, and the centre too.", "The U lowers the filled states of the shell that it acts on and raises the empty ones, so these figures depend on its size.", "The shares of the highest filled and the lowest empty state are means over any states that are degenerate with them. Those within 0.3 eV can differ, since a flatter band nearby can outweigh that state.", "The rest of the states lies in shells that aren't named, such as most elements' outer s, or in no orbital, as between the atoms. Most metals' empty p shells aren't projected on, so their neighbours' counts and shares take in part of that weight.", "The remaining notes are on the crystal's structure and ground state.", "In our tests on oxides, the gap in r²SCAN with a U missed measured ones by 0.5 eV on average, and was about as often too wide as too narrow.", "r²SCAN+U can choose the wrong magnetic order, or give one to a crystal that really has none."], "caution": "The crystal's structure or ground state is in some doubt; see the notes after the results.", "values": {"filled_shells": {"Ni 3d": {"electrons_per_atom": 8.1, "centre_eV": -3.75, "lower_mark_eV": -6.2, "upper_mark_eV": -1.7}, "Co 3d": {"electrons_per_atom": 7.2, "centre_eV": -2.34, "lower_mark_eV": -5.4, "upper_mark_eV": -0.7}, "O 2p": {"electrons_per_atom": 5.1, "centre_eV": -3.62, "lower_mark_eV": -6.1, "upper_mark_eV": -1.0}}, "shares_within_0.3_eV_of_the_valence_band_top_percent": {"O 2p": 63, "Ni 3d": 18, "Co 3d": 16, "the rest": 2}, "shares_within_0.3_eV_of_the_conduction_band_bottom_percent": {"O 2p": 49, "Ni 3d": 40, "Co 3d": 6, "the rest": 5}, "shares_of_the_highest_filled_state_percent": {"O 2p": 67, "Ni 3d": 19, "Co 3d": 11, "the rest": 3}, "shares_of_the_lowest_empty_state_percent": {"O 2p": 43, "Ni 3d": 42, "Co 3d": 8, "the rest": 7}, "other_spins_edge_below_the_valence_band_top_eV": 0.28, "other_spins_edge_above_the_conduction_band_bottom_eV": 1.82, "top_and_bottom_have_opposite_spins": false}, "structure": {"cell": {"a": 12.619, "b": 2.8, "c": 5.675, "beta": 103.72}, "sites": [["Li", "2c", 0, 0, 0.5], ["Li", "4i", 0.328, 0, 0.159], ["Ni", "2a", 0, 0, 0], ["Co", "4i", 0.3308, 0, 0.6679], ["O", "4i", 0.1672, 0, 0.1028], ["O", "4i", 0.1741, 0, 0.5658], ["O", "4i", 0.4877, 0, 0.7648]], "relaxed_in": "r²SCAN+U (U = 2.4 eV on Ni and 2.3 eV on Co)", "starting_structure": "a calculated one from the Materials Project"}, "ground_state": {"method": "r²SCAN+U", "program": "our DFT code", "energy_above_hull_meV_per_atom": 12, "magnetic_order": "ferromagnetic", "kind_of_order_is_decided_in_this_method": false}, "notes_on_the_results": {"notes": ["The remaining notes are on the crystal's structure and ground state.", "The crystal's relaxation began in space group C2/m with 24 atoms in the primitive cell, and ended within 0.03 Å of a smaller cell in that group.", "Another structure of this formula, one from the Materials Project in space group P-1, lies 7 meV per atom below the crystal.", "The magnetic order is undecided, since the lowest states are too close to rank with confidence.", "The gap depends on the order: in r²SCAN+U and on the same k-points, another state, with opposed spins and no net moment, has a gap that is 0.30 eV wider.", "The electrons with a U may settle in several states, and this is the lowest that a search found in this cell."]}, "run_times": {"this_property": ["Our DFT code, r²SCAN+U single point with density of states (24 atoms, 363 k-points, 2,000-point k-mesh for the density of states, spin-polarised): 2.2 min on 16 vCPUs (AMD EPYC)."]}}